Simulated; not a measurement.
{"formula": "Ti6FeNi", "space_group": "I4/mmm", "property": "orbital make-up of the electronic states", "method": {"name": "r²SCAN, with Löwdin's projections of the states", "program": "our DFT code", "known_error": "In our tests on 61 crystals, our DFT code and VASP agreed within 0.05 eV on a centre and 1 point on a share nine times in ten, but another choice of orbitals often changes a share by 10 to 60% of itself, and typically moves a centre by 0.1 eV, or by 0.3 for an early metal's d and 0.7 for a metal's p."}, "notes": ["Our DFT code projects the states on free atoms' orbitals, made orthogonal by Löwdin's method, and our own script averages over energy, so counts and shares are approximate.", "A shell's centre is the mean energy of the middle 80% of its filled states, over all its element's atoms, and its marks are the means around their 10% and 90% points. Its count includes its share of the bonds, so a formally empty shell has one too.", "Energies are from the Fermi level, and states are counted down to −12 eV, or −17 for Ti 3d. A shell may have gaps between its marks, so its centre is a mean and needn't be a level. Weight in a distant band can pull a mark far out, and the centre too.", "Densities of states are of both spins, and are converged to about 5%, except beside narrow peaks and in dips. Those at the Fermi level are averaged over about 0.1 eV, so beside a steep edge they take in its tail.", "The rest of the states lies in shells that aren't named, such as most elements' outer s, or in no orbital, as between the atoms. Most metals' empty p shells aren't projected on, so their neighbours' counts and shares take in part of that weight.", "The remaining notes are on the crystal's structure and ground state.", "r²SCAN puts the magnetic metals Cr, Fe and Co too low in energy beside many of their compounds, so one that has been made can seem unstable, most of all where that element is among its competing phases.", "r²SCAN can give a metal moments that are too large, or that the real one lacks, and can choose the wrong order."], "caution": "The crystal's structure or ground state is in some doubt; see the notes after the results.", "structure": {"cell": {"a": 4.221, "c": 13.592}, "sites": [["Ti", "4e", 0, 0, 0.248], ["Ti", "8g", 0, 0.5, 0.1097], ["Fe", "2a", 0, 0, 0], ["Ni", "2b", 0, 0, 0.5]], "relaxed_in": "r²SCAN", "starting_structure": "a calculated one from the Alexandria database"}, "values": {"filled_shells": {"Ti 3d": {"electrons_per_atom": 3.0, "centre_eV": -1.38, "lower_mark_eV": -3.2, "upper_mark_eV": -0.2}, "Fe 3d": {"electrons_per_atom": 7.0, "centre_eV": -1.82, "lower_mark_eV": -3.2, "upper_mark_eV": -0.8}, "Ni 3d": {"electrons_per_atom": 8.8, "centre_eV": -2.75, "lower_mark_eV": -3.6, "upper_mark_eV": -1.3}}, "states_at_the_fermi_level_per_eV_per_atom": 0.94, "mean_states_per_eV_per_atom_in_ranges_from_the_fermi_level": {"−1.5 to 0 eV": 1.3, "−0.3 to 0 eV": 1.24, "0 to 0.3 eV": 0.98, "0 to 1.5 eV": 1.17}, "shares_at_the_fermi_level_percent": {"Ti 3d": 75, "Ni 3d": 6, "Fe 3d": 5, "the rest": 13}, "states_at_the_fermi_level_per_eV_per_atom_of_its_element": {"Ti 3d": 0.94, "Fe 3d": 0.4, "Ni 3d": 0.48}}, "ground_state": {"method": "r²SCAN", "program": "our DFT code", "energy_above_hull_meV_per_atom": 53, "magnetic_order": "antiferromagnetic", "kind_of_order_is_decided_in_this_method": false}, "notes_on_the_results": {"notes": ["Within 1.5 eV of the Fermi level the density of states, per eV and atom and averaged over about 0.1 eV, is highest (1.58) at −0.90 eV. Within 1.5 eV of the Fermi level it is lowest (0.77) at +0.55 eV.", "The remaining notes are on the crystal's structure and ground state.", "The magnetic order is undecided, since the lowest states are too close to rank with confidence."]}, "run_times": {"this_property": ["Our DFT code, r²SCAN single point with density of states (16 atoms, 243 k-points, 1,280-point k-mesh for the density of states, spin-polarised): 46 s on 16 vCPUs (AMD EPYC)."]}}